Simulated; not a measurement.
{"formula": "NaSi", "space_group": "C2/c", "property": "point defect", "of": {"defect": "As on Si's site", "site": ["Si", "8f", 0.0644, 0.1973, 0.6912]}, "method": {"name": "HSE06 supercell at one k-point, with the atoms held where r²SCAN left them after a search in PBEsol, and corrected for its size", "program": "VASP 6.6.1, with our DFT code for the band gap and the permittivities, and pydefect 0.10.1 for the correction"}, "notes": ["Charges from +1 to −1 were calculated, in a supercell of 48 atoms whose images lie 11.1 Å apart. There, at one mean-value k-point, away from Γ, VASP relaxed twelve defect structures with PBEsol, and then, with r²SCAN, the best at each charge that the defect held. A relaxation stops, often at its first step in the second functional, once it is predicted to gain under 4 meV more in the first or 8 meV in the second, and that gain is counted. One that runs out of steps may have up to 50 meV left. The size correction (after Kumagai and Oba) uses a static permittivity of 12.3 to 16.2 by axis. Of two sites it is on the one that is lowest at a charge of +1, by 0.09 eV in PBEsol. Its other charges were started only there, and on another site its levels may differ.", "Only the nearest neighbours are listed, so longer bonds may be left out.", "The remaining notes are on the crystal's structure and ground state.", "The gap in r²SCAN is typically 20 to 30% too narrow, by our tests."], "caution": "Some of these results are doubtful; see the notes after them.", "structure": {"cell": {"a": 12.096, "b": 6.43, "c": 11.062, "beta": 118.26}, "sites": [["Na", "8f", 0.1348, 0.0907, 0.4563], ["Na", "8f", 0.1455, 0.3358, 0.1439], ["Si", "8f", 0.0644, 0.1973, 0.6912], ["Si", "8f", 0.0951, 0.4557, 0.8583]], "relaxed_in": "r²SCAN", "starting_structure": "a measured one from the Crystallography Open Database"}, "values": {"host_band_gap_eV": 1.68, "stable_charges": null, "transition_levels": [{"charges": "+1/-1", "above_valence_band_eV": null, "below_conduction_band_eV": null}]}, "ground_state": {"method": "r²SCAN", "program": "our DFT code", "energy_above_hull_meV_per_atom": 0, "magnetic_order": "none"}, "notes_on_the_results": {"notes": ["VASP then ran HSE06 on four of the defect's structures and on the perfect cell, with the atoms held. Those are the states that were stable in r²SCAN or might become so, and the hybrid hasn't tested any other charge. The valence-band top is the perfect cell's highest level, moved by r²SCAN's step from its k-point to the true top, and the gap of 1.7 eV is HSE06's by our DFT code.", "As the Fermi level rises through the gap, the defect's charge seems to go from +1 to −1. (+1/−1) isn't settled: at a charge of 0, the study in r²SCAN, with self-interaction taken out, traps its electron, and the hybrid binds it less than that study does, and by under 0.6 eV if at all, on a structure from that study. Whatever that state's energy, the charges +1 and −1 cross 1.22 eV above the valence-band top and 0.45 eV below the conduction-band bottom, so the donor level is at least that deep. The charge of −1 may not be stable at all, since the state at a charge of 0 may lie lower.", "Counting from the valence-band top, the study from r²SCAN's energies, in the same gap, has (+1/0) at 0.97 eV; (0/−1) unsettled at 1.47 eV. That study's energy at a charge of 0 isn't plain r²SCAN's, whose self-interaction tends to spread a carrier. The trapped electron's energy is taken from its orbital, as calculated in the same structure without that carrier.", "At a charge of +1, it has 3 Si at 2.42 to 2.47 Å and 1 Na at 2.90 Å, where Si had 3 Si at 2.38 to 2.46 Å and 1 Na at 2.86 Å. At a charge of −1, it has 2 Si at 2.46 to 2.57 Å and 3 Na at 2.95 Å, where Si had 3 Si at 2.38 to 2.46 Å and 2 Na at 2.86 to 3.10 Å (of which 1 Si is now 3.56 Å away), and lies 0.6 Å off the site.", "With self-interaction taken out, the study in r²SCAN traps an electron 0.71 eV from the conduction-band bottom, at a charge of 0. Methods can differ by half an eV or more on such a carrier, even on one structure.", "These further numbers aren't settled. A state at a charge of 0 isn't counted, since a carrier is bound less than in r²SCAN with its self-interaction taken out. If it is counted, then by HSE06's own states, at +1, 0 and −1, the metastable (+1/0) lies 0.40 eV below the conduction-band bottom."], "on_the_method": {"known_error": "Twenty donors' levels were 0.13 eV from measured ones on average, but the eight deeper than 0.1 eV were 0.3 off and the worst 1.2."}}, "run_times": {"this_property": ["Our DFT code, r²SCAN single point (16 atoms, 24 k-points): 5 s on 4 vCPUs (AMD EPYC).", "Our DFT code, HSE06 single point with band energies (16 atoms, 60 k-points, bands at 4 k-points): 2.6 min on 32 vCPUs (Intel Xeon).", "Our DFT code, r²SCAN single point with band energies (16 atoms, 60 k-points, bands at 4 k-points): 8 s on 4 vCPUs (AMD EPYC 9R45).", "Our DFT code, r²SCAN DFPT Γ-point phonons, permittivity and Born charges with their ground state (16 atoms, 48 k-points, further k-points of its own for the field's response): 78 s on 16 vCPUs (AMD EPYC).", "pydefect, finite-size charge corrections, 16 runs: 2 to 3 s each on 4 vCPUs (AMD EPYC), summing to 39 s.", "Its runs, timed or not, include those on the perfect crystal, and the semilocal search for the defect's structures."]}}